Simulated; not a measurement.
{"formula": "Ba2YPdO6", "space_group": "Fm-3m", "property": "band gap", "method": {"name": "HSE06, without phonons or spin–orbit coupling", "program": "The DFT code, with its own PAW data", "known_error": "In our one test on a magnet of a 4d or 5d metal HSE06's gap was about 2 eV wider than the measured one, and in 44 magnetic insulators of 3d metals it missed by 0.7 eV on average."}, "notes": ["The remaining notes are on the crystal's structure and ground state.", "Without a U, r²SCAN can turn an insulating oxide or halide with moments into a metal.", "r²SCAN can give a metal moments that are too large, or that the real one lacks, and can choose the wrong order."], "caution": "Some of these results are doubtful; see the notes after them.", "values": {"band_gap_eV": 0.26, "gap_type": null, "least_direct_gap_eV": null, "sizes_of_the_largest_moments_within_atomic_spheres_μB": {"Pd": 0.4}}, "structure": {"cell": {"a": 8.346}, "sites": [["Ba", "8c", 0.25, 0.25, 0.25], ["Y", "4a", 0, 0, 0], ["Pd", "4b", 0.5, 0.5, 0.5], ["O", "24e", 0.2637, 0, 0]], "relaxed_in": "r²SCAN", "starting_structure": "a calculated one from the Alexandria database"}, "ground_state": {"method": "r²SCAN", "program": "dft", "energy_above_hull_meV_per_atom": 18, "band_gap_eV": 0.0, "magnetic_order": "ferromagnetic"}, "notes_on_the_results": {"notes": ["By itself the majority spin has a gap of 3.50 eV, and the minority spin one of 0.26.", "The band edges were sought over the whole zone, but the least direct gap wasn't.", "HSE06's state is the lowest that the DFT code found in a search among other orbitals, spin states and valences, in the ground state's cell and magnetic order.", "It lies 14 meV per atom below the state that HSE06 reaches without a search, which has no gap.", "Its electrons have less symmetry than the structure, which wasn't relaxed in that state.", "A distortion would probably widen the gap.", "The search can miss a lower state, and doesn't try orders of the charges or orbitals that need a larger cell.", "The gap is from a k-mesh of 125 points, and changes by under 1% on one of 343.", "HSE06 can hold up moments and open a false gap in a compound of a 4d or 5d metal that is really a metal, as many ruthenates and molybdates are.", "The remaining notes are on the crystal's structure and ground state.", "The Pd ions lie on a symmetry axis and, by a rough count from the net moment, may have their d level partly filled. Uniform strains that split it led to no clearly lower state, but no run started from a Jahn–Teller distortion that alternates from ion to ion. So r²SCAN could have missed a gap that needs such a distortion, or an order of the orbitals or charges."]}, "run_times": {"this_property": ["HSE06 single point (10 atoms, 5×5×5 k-mesh, spin-polarised): 54 s on 16 vCPUs (Intel Xeon).", "HSE06 search for a lower state of the electrons (10 atoms, 5×5×5 k-mesh, spin-polarised): 30 min on 16 vCPUs (Intel Xeon).", "HSE06 single point with a search for the band edges (10 atoms, 5×5×5 k-mesh, spin-polarised): 62 s on 16 vCPUs (Intel Xeon).", "HSE06 single point with a search for the band edges, on a denser k-mesh (10 atoms, 7×7×7 k-mesh, spin-polarised): 2.7 min on 16 vCPUs (Intel Xeon).", "Together these used 9.1 vCPU-hours."]}}